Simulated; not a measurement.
{"formula": "IrV2S6", "space_group": "P-1", "property": "altermagnetism and spin splitting", "method": {"name": "r²SCAN+rVV10", "program": "dft", "known_error": "Its classing of a given order agreed with a second analysis for all 137 antiferromagnets in our tests, so it is as sure as the calculated order and structure."}, "notes": ["These values belong to the calculated collinear order, which may well not be the real one, and another order would have others.", "The values leave out spin–orbit coupling.", "The remaining notes are on the crystal's structure and ground state.", "Without a U, the gap in r²SCAN+rVV10 of a compound with moments on an open d shell can be several times too narrow.", "r²SCAN+rVV10 can choose the wrong magnetic order, or give one to a crystal that really has none."], "structure": {"cell": {"a": 6.743, "b": 7.71, "c": 7.74, "alpha": 65.91, "beta": 77.1, "gamma": 64.33}, "sites": [["Ir", "2i", 0.2434, 0.0136, 0.4773], ["V", "2i", 0.0782, 0.7005, 0.7991], ["V", "2i", 0.3597, 0.3344, 0.1651], ["S", "2i", 0.032, 0.576, 0.1667], ["S", "2i", 0.1244, 0.7551, 0.4912], ["S", "2i", 0.2377, 0.9055, 0.8162], ["S", "2i", 0.2795, 0.0838, 0.1477], ["S", "2i", 0.3912, 0.2338, 0.489], ["S", "2i", 0.4535, 0.4425, 0.8447]], "relaxed_in": "r²SCAN+rVV10", "starting_structure": "a calculated one from the Alexandria database"}, "values": {"is_altermagnet": false, "largest_spin_moment_within_a_sphere_μB": 0.74}, "ground_state": {"method": "r²SCAN+rVV10", "program": "dft", "energy_above_hull_meV_per_atom": 61, "magnetic_order": "antiferromagnetic", "kind_of_order_is_decided_in_this_method": false}, "notes_on_the_results": {"notes": ["In the calculated order, spins are parallel out to 3.02 Å, and opposed in all of the V1–V2 pairs at 3.29 Å and in all of the V2–V2 pairs at 3.65 Å. An element's sites are numbered as they come in the structure. The real crystal's pattern can be another.", "It isn't an altermagnet, since an inversion takes one spin's atoms to the other's, which makes the two spins' bands the same at every k-point. None of the orders that were searched is one.", "The remaining notes are on the crystal's structure and ground state.", "The crystal's relaxation began in space group C2/m with 9 atoms in the primitive cell, and didn't keep that symmetry.", "Against the structure on which the magnetic orders were first compared, the lowest one's relaxation shifts atoms by up to 0.41 Å."]}}